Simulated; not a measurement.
{"formula": "PbTe", "space_group": "P6_3/mmc", "property": "electric field gradients and quadrupole couplings", "method": {"name": "r²SCAN+rVV10", "program": "dft", "known_error": "In our tests on 74 crystals, 83 quadrupole couplings of various elements lay typically 10% from the measured ones, and within 25% four times in five, though small ones can be far off."}, "notes": ["The gradients are for atoms at rest. Vzz is the tensor's principal value of largest size.", "Spin–orbit coupling is left out, which can move the gradients at and beside Pb and Te. In our tests it moved some heavy elements' by next to nothing, and Bi's in Bi₂Se₃ by over half.", "We haven't compared a gradient at Pb with measurement, so the known error doesn't cover it.", "The remaining notes are on the crystal's structure and ground state.", "Without spin–orbit coupling, the gap in r²SCAN+rVV10 of a compound of Pb, Bi or Po can be far wider than the real one, as it is in PbTe and Bi₂Te₃.", "With spin–orbit coupling a gap in r²SCAN+rVV10 is usually too narrow, so it needn't be nearer the real one than the gap without."], "values": {"sites": {"Pb": {"Vzz_1e21_V_per_m2": -3.92, "asymmetry": 0.0, "Vzz_axis": "along c"}, "Te": {"Vzz_1e21_V_per_m2": 6.85, "asymmetry": 0.0}}}, "structure": {"cell": {"a": 4.503, "c": 7.903}, "sites": [["Pb", "2a", 0, 0, 0], ["Te", "2c", "1/3", "2/3", 0.25]], "relaxed_in": "r²SCAN+rVV10", "starting_structure": "a calculated one from the Materials Project"}, "ground_state": {"method": "r²SCAN+rVV10", "program": "dft", "energy_above_hull_meV_per_atom": 44, "magnetic_order": "none"}, "notes_on_the_results": {"notes": ["By Löwdin's projections, Pb's p orbital along the axis of Vzz holds 0.60 electrons, and the two across it 0.59 each on average. These counts move charge from anions to cations, so they compare only between sites with like neighbours, and to about 0.03 electron. In our tests an imbalance of under 0.2 electron followed the gradient poorly.", "The remaining notes are on the crystal's structure and ground state.", "The crystal lies 44 meV per atom above another structure of this formula, a measured one (COD 9011358) in space group Fm-3m."]}, "run_times": {"this_property": ["r²SCAN+rVV10 single point with electric field gradients (4 atoms, 320 k-points): 9 s on 4 vCPUs (AMD EPYC).", "r²SCAN+rVV10 single point (4 atoms, 320 k-points): 9 s on 4 vCPUs (AMD EPYC).", "Together these used 72 vCPU-seconds."]}}